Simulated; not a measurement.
{"formula": "Zr2CoBi", "space_group": "P2_1/m", "property": "magnetic ground state among collinear orders", "method": {"name": "r²SCAN", "program": "dft", "known_error": "On metals of V to Ni other than oxides and halides in our tests, it told rightly whether a magnet has a net moment or is an antiferromagnet in 82 of 96, made strong magnets' net moments 14% too large on average, and gave moments to 13 of 22 that have no magnetic order. Its competing phases and elements may have used any of our builds. Put on one zero, their energies agreed within 0.13 meV per atom in nine of ten, but about one magnetic run in fifty ended in another state."}, "notes": ["The moments are spins alone, and a site's is that within a sphere whose radius is about 0.4 of its atom's shortest bond.", "A label such as Zr2 counts that element's sites, in the structure's order.", "The values with spin–orbit coupling rest on a further run, with no atom moved and the spins started along c. All the others leave it out.", "r²SCAN puts the magnetic metals Cr, Fe and Co too low in energy beside many of their compounds, so one that has been made can seem unstable, most of all where that element is among its competing phases.", "Plain r²SCAN's moments in the antiferromagnetic metals that we tested were about right where the measured ones are large, but 1 to 2 μB too high where those are about 2 μB or less. Plain r²SCAN also gives moments, small or large, to many metals that have no magnetic order."], "caution": "Some of these results are doubtful; see the notes after them.", "structure": {"cell": {"a": 5.82, "b": 3.831, "c": 7.867, "beta": 107.05}, "sites": [["Zr", "2e", 0.1572, 0.25, 0.4009], ["Zr", "2e", 0.7694, 0.25, 0.9509], ["Co", "2e", 0.1014, 0.25, 0.7904], ["Bi", "2e", 0.6081, 0.25, 0.2888]], "relaxed_in": "r²SCAN", "starting_structure": "a calculated one from the Alexandria database"}, "values": {"magnetic_order": "antiferromagnetic", "kind_of_order_is_decided_in_this_method": true, "net_moment_μB_per_formula_unit": 0.0, "site_moments_μB": {"Zr2": [0.1, -0.1], "Co": [1.19, -1.19]}, "with_spin_orbit": {"sizes_of_spin_moments_μB": {"Co": 1.18}}, "without_it_on_the_same_k_points": {"sizes_of_spin_moments_μB": {"Co": 1.19}}, "list_of_orders": [{"order": "the ground state's order (spins opposed in all of the Co–Co pairs at 3.81 Å, half at 4.21 Å, half at 4.77 Å and all at 5.84 Å)", "energy_meV_per_magnetic_atom": -32}, {"order": "spins opposed in all of the Co–Co pairs at 3.81 Å, half at 4.21 Å, half at 4.77 Å and half at 5.84 Å", "energy_meV_per_magnetic_atom": -27}, {"order": "spins opposed in all of the Co–Co pairs at 3.81 Å, half at 4.21 Å, half at 4.77 Å and none at 5.84 Å (0.9 μB on Co)", "energy_meV_per_magnetic_atom": -19.5}, {"order": "spins opposed in none of the Co–Co pairs at 3.81 Å, all at 4.21 Å, none at 4.77 Å and all at 5.84 Å (0.7 μB on Co)", "energy_meV_per_magnetic_atom": -6.8}, {"order": "no moments", "energy_meV_per_magnetic_atom": 0}]}, "ground_state": {"method": "r²SCAN", "program": "dft", "energy_above_hull_meV_per_atom": 74}, "notes_on_the_results": {"notes": ["By their coarse meshes of k-points, the list's energies can be several meV off.", "Spins are opposed in all of the Co–Co pairs at 3.83 Å and in half at 4.27 Å. The spins form (1 1 −2) layers 1.2 to 1.4 Å apart, two up and two down. Only some starts reach its moments, and DFT often gives such a metal moments that the real one lacks, so this one's may not be real.", "This is the lowest state found from 14 collinear starts. The list's distances and energies, per Co, are from rougher runs with fewer k-points, on the structure relaxed from parallel spins. With the two compared states relaxed and with the full k-points, this state lies 44 meV per Co below the state without moments. The list leaves out further states, from −5.1 up.", "By our own fit to the orders' energies, the couplings compete. So a non-collinear order, which this search leaves out, may be lower."]}}